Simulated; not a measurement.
{"formula": "Hf2Ta4C3As3", "space_group": "C2/c", "property": "Bader charges", "method": {"name": "r²SCAN, with Bader's analysis of the density", "program": "our DFT code", "known_error": "In our tests on over 100 crystals, our DFT code's and VASP's mean charges of an element differed by 0.01 e in the median, and by about 0.3 e at most, in perchlorates, where our DFT code's match a calculation with all the electrons."}, "notes": ["A Bader charge is not an oxidation state: in a salt it's usually smaller, and in an alloy it also counts how the atoms share the space.", "Our own script averages the atoms' charges, and gives any maximum of the density on a bond between two like atoms of a non-metal or metalloid to those atoms.", "Electrons between the atoms, as in an electride, count as an atom's unless the density has a maximum there.", "The values leave out spin–orbit coupling."], "values": {"mean_charges_e": {"Hf": 1.81, "Ta": 1.6, "C": -2.06, "As": -1.29}, "mean_basin_volumes_Å3": {"Hf": 12.0, "Ta": 12.8, "C": 12.6, "As": 20.8}}, "structure": {"cell": {"a": 10.071, "b": 5.821, "c": 12.44, "beta": 105.65}, "sites": [["Hf", "8f", 0.0485, 0.0823, 0.8983], ["Ta", "8f", 0.1143, 0.4153, 0.093], ["Ta", "8f", 0.2197, 0.4176, 0.4071], ["C", "4c", 0.25, 0.25, 0], ["C", "8f", 0.0836, 0.2507, 0.5], ["As", "4e", 0, 0.5733, 0.25], ["As", "8f", 0.1719, 0.0889, 0.2501]], "relaxed_in": "r²SCAN", "starting_structure": "a calculated one from the Open Quantum Materials Database"}, "ground_state": {"method": "r²SCAN", "program": "our DFT code", "energy_above_hull_meV_per_atom": 0, "magnetic_order": "none"}, "run_times": {"this_property": ["Our DFT code, r²SCAN single point with Bader charges (24 atoms, 288 k-points): 38 s on 16 vCPUs (AMD EPYC)."]}}